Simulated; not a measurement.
{"formula": "YCuS2", "space_group": "Pnma", "property": "point defect", "of": {"defect": "S vacancy", "site": ["S", "4c", 0.2979, 0.25, 0.2562]}, "method": {"name": "HSE06 supercell at one k-point, with the atoms held where r²SCAN left them after a search in PBEsol, and corrected for its size", "program": "VASP 6.6.1, with our DFT code for the band gap and the permittivities, and pydefect 0.10.1 for the correction", "known_error": "Seven anion vacancies' levels were 0.5 eV from measured ones on average."}, "notes": ["Only the nearest neighbours are listed, so longer bonds may be left out.", "The remaining notes are on the crystal's structure and ground state.", "r²SCAN puts Cu's and Ag's filled d levels too high, so such a compound's gap is typically 0.6 to 1.1 eV too narrow, and can close."], "caution": "Some of these results are doubtful; see the notes after them.", "values": {"host_band_gap_eV": 2.67, "stable_charges": [2, 0], "further_charges_may_be_stable": true, "transition_levels": [{"charges": "+2/0", "above_valence_band_eV": 1.29, "below_conduction_band_eV": 1.38}]}, "structure": {"cell": {"a": 13.454, "b": 3.946, "c": 6.245}, "sites": [["Y", "4c", 0.1345, 0.25, 0.0023], ["Cu", "4c", 0.4565, 0.25, 0.1218], ["S", "4c", 0.2979, 0.25, 0.2562], ["S", "4c", 0.4612, 0.25, 0.7461]], "relaxed_in": "r²SCAN", "starting_structure": "a measured one from the Crystallography Open Database"}, "ground_state": {"method": "r²SCAN", "program": "our DFT code", "energy_above_hull_meV_per_atom": 0, "magnetic_order": "none"}, "notes_on_the_results": {"notes": ["Charges from +2 to −2 were calculated, in a supercell of 64 atoms whose images lie 10.1 Å apart. There, at one mean-value k-point, away from Γ, VASP relaxed 13 defect structures with PBEsol, and then, with r²SCAN, the best at each charge that the defect held. A relaxation stops, often at its first step in the second functional, once it is predicted to gain under 4 meV more in the first or 8 meV in the second, and that gain is counted. One that runs out of steps may have up to 50 meV left. The size correction (after Kumagai and Oba) uses a static permittivity of 13.3 to 16.0 by axis. Of two sites it is on the one that is lowest at a charge of +2, by 0.27 eV in PBEsol. Its other charges were started only there, and on another site its levels may differ.", "VASP then ran HSE06 on five of the defect's structures and on the perfect cell, with the atoms held. Those are the states that were stable in r²SCAN or might become so, and the hybrid hasn't tested any other charge. The valence-band top is the perfect cell's highest level, moved by r²SCAN's step from its k-point to the true top, and the gap of 2.7 eV is HSE06's by our DFT code.", "As the Fermi level rises through the gap, the defect's charge seems to go from +2 to 0. (+2/0) lies 1.29 eV above the valence-band top and 1.38 eV below the conduction-band bottom. It takes more than one electron at once, but there the charge +1 lies 0.06 eV higher, so near that a negative U isn't shown. No negative state was found to be stable in the gap (though the crossing (0/−1) lies only 0.09 eV inside the conduction band).", "Counting from the valence-band top, the study from r²SCAN's energies, in the same gap, has (+2/0) at 1.31 eV.", "At a charge of +2, its nearest Cu (at first 2.29 Å away) moves about 0.65 Å outwards, and its 3 nearest Y (at first 2.66 to 2.71 Å away) move about 0.3 Å outwards. At a charge of 0, one Cu atom nearby moves 1.2 Å towards the site, and then has 1 S at 2.55 Å and 3 Y at 2.98 to 3.08 Å.", "The study in r²SCAN has these doubts, which the hybrid hasn't tested. A separate search, for the crystal's doping limits, found this defect lower, with a formation energy at the valence-band top of 5.16 eV at a charge of −1, 7.56 eV at −2 and 10.59 eV at −3, though perhaps on another site. So a stable charge or a level may be missing or wrong here.", "HSE06 often makes so wide a gap too narrow, by a few tenths of an eV or, in the widest, by over 2 eV, so levels may lie further from one edge or both than is given, and one just inside the true gap may be missed.", "Another form of this crystal is 1 meV per atom lower, so this one may be unstable to a distortion that this supercell can't hold."]}, "run_times": {"this_property": ["Our DFT code, r²SCAN single point (16 atoms, 30 k-points): 10 s on 4 vCPUs (AMD EPYC).", "Our DFT code, HSE06 single point with band energies (16 atoms, 30 k-points, bands at 4 k-points): 1.8 min on 16 vCPUs (AMD EPYC).", "Our DFT code, r²SCAN single point with band energies (16 atoms, 64 k-points, bands at 4 k-points): 16 s on 4 vCPUs (AMD EPYC).", "Our DFT code, r²SCAN DFPT Γ-point phonons, permittivity and Born charges with their ground state (16 atoms, 48 k-points, further k-points of its own for the field's response): 88 s on 16 vCPUs (AMD EPYC).", "pydefect, finite-size charge corrections, 19 runs: 2 to 3 s each on 4 vCPUs, summing to 42 s.", "Its runs, timed or not, include those on the perfect crystal, and the semilocal search for the defect's structures."]}}